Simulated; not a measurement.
{"formula": "CuPd3O6", "space_group": "R3", "property": "magnetic ground state among collinear orders", "method": {"name": "r²SCAN", "program": "dft", "known_error": "On oxides and halides that come out as metals without a U in our tests, it told rightly whether a magnet has a net moment or is an antiferromagnet in 25 of 44, and gave moments to 32 of 38 that have no magnetic order. Its competing phases and elements may have used any of our builds. Put on one zero, their energies agreed within 0.13 meV per atom in nine of ten, but about one magnetic run in fifty ended in another state."}, "notes": ["The moments are spins alone, and a site's is that within a sphere whose radius is about 0.4 of its atom's shortest bond.", "A label such as Pd1 counts that element's sites, in the structure's order.", "The polarisation is averaged over about 0.1 eV.", "r²SCAN binds monovalent Cu in oxides too weakly against divalent Cu and the metal, by about 0.1 eV for each Cu atom in our test against measurement. So it makes Cu₂O unstable against CuO and Cu, though the real one is stable.", "Without a U, r²SCAN can turn an insulating oxide or halide with moments into a metal.", "r²SCAN can give a metal moments that are too large, or that the real one lacks, and can choose the wrong order."], "caution": "Some of these results are doubtful; see the notes after them.", "values": {"magnetic_order": "ferrimagnetic", "kind_of_order_is_decided_in_this_method": true, "net_moment_μB_per_formula_unit": 0.99, "magnetisation_T": 0.11, "site_moments_μB": {"Cu": -0.35, "Pd1": 0.26, "Pd2": 0.14, "Pd3": 0.57, "O1": 0.04, "O2": 0.04}, "spin_polarisation_at_fermi_level_percent": 71, "list_of_orders": [{"order": "the ground state's order (spins opposed in all of the Cu–Pd1 pairs at 2.82 Å, all of the Cu–Pd3 pairs at 3.04 Å and all at 4.11 Å)", "energy_meV_per_magnetic_atom": 0}, {"order": "spins opposed in all of the Cu–Pd3 pairs at 3.04 Å and none at 4.11 Å (0.4 μB on only half of the Pd)", "energy_meV_per_magnetic_atom": 10.5}, {"order": "spins opposed in none of the Cu–Pd3 pairs at 3.04 Å and all at 4.11 Å (0.4 μB on only half of the Pd)", "energy_meV_per_magnetic_atom": 11.4}]}, "structure": {"cell": {"a": 5.17, "c": 14.055}, "sites": [["Cu", "3a", 0, 0, 0], ["Pd", "3a", 0, 0, 0.2006], ["Pd", "3a", 0, 0, 0.5118], ["Pd", "3a", 0, 0, 0.7076], ["O", "9b", 0.0008, 0.3072, 0.6049], ["O", "9b", 0.0109, 0.7023, 0.1066]], "relaxed_in": "r²SCAN", "starting_structure": "a calculated one from the Alexandria database"}, "ground_state": {"method": "r²SCAN", "program": "dft", "energy_above_hull_meV_per_atom": 109}, "notes_on_the_results": {"notes": ["By their coarse meshes of k-points, the list's energies can be several meV off.", "The crystal lies 109 meV per atom above another structure of this formula, one from OQMD in space group Cmmm.", "Spins are opposed in all of the Cu–Pd3 pairs at 3.04 Å and in all at 4.11 Å.", "This is the lowest state found from 12 collinear starts. The list's distances and energies, per magnetic atom, are from rougher runs with fewer k-points, on the structure relaxed from parallel spins. Some spins of a parallel start turned over by themselves, so there is no relaxed parallel state to compare with. The list leaves out the state without moments, which lies at +18.6. The atoms that count as magnetic here are all of the Cu and 1/3 of the Pd.", "The minority spin has a gap of 0.57 eV, with the Fermi level within 0.05 eV of its upper edge."]}}